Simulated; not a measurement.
{"series": "Pd through openings in monolayer 1H-MoS₂", "what_changes": "the opening", "about": "These values are gathered from the members' own records, and the series may have further members that aren't given here. A pair of members is compared in the methods that have both. The methods disagree on it if two put it in opposite orders, each by more than any stated margin, and it's otherwise too close to tell if one is within that margin. Signs are counted likewise. A percentage is null where the mean size is within the margin. Agreement between methods doesn't show that they're right.", "quantities": [{"quantity": "the barrier for one neutral atom to pass through, from where it lands on the upper face (0 where it falls into the opening; a low one can hide a deep trap, as it leaves out the energy to get away), in eV", "methods_and_checks": ["Plane-wave PAW DFT in our DFT code, on a neutral, free-standing sheet. r²SCAN+rVV10 (in TaS₂ and NbS₂, rev-vdW-DF2) relaxed the minima and paths, which the learned potential PET-MAD-S 1.6 proposed, and the other functionals are single points at its structures. The barriers are unchecked, as we found no measured one for a metal's passage through a known opening. Against related measurements, mostly on supported sheets or bulk crystals, r²SCAN+rVV10 missed two of our marks. Taking a top under the free atom's energy plus 0.3 eV as passable, it gave 4 of 5 reported outcomes (3 of them inferred with DFT's help), but not the only one that was blocked, Au at bilayer silica. For K on graphene it gave a binding 46% (0.46 eV) stronger, and a height just over 7% lower, than those on graphite, against marks of 25% and 7%. It met our marks on 6 bond lengths in graphene's holes (1.2% off on average; 4 are EXAFS fits of N-doped carbon powders) and on adatoms' sites and magnetism (5 of 6 right, but not Co's site). The search can miss a lower path or minimum. A second one, with other random starts and twice the effort, moved 5 of 58 random cases' barriers by over 0.1 eV: one down by 0.4 eV (53%), and four up by 8 to 14%. Another learned potential led DFT to a barrier over 0.1 eV lower in 2 of 27 (by 4 to 5%), and to such a deeper minimum in 1 of 28 (by 7% of its binding). Cells about twice as large moved 10 barriers by 0.05 eV on average (1.5% of their mean, but 45% of the smallest), and their binding energies by up to 7%, though the cases that depend most on the k-mesh weren't among them. In 4 cases VASP, on the same structures, differed by up to 0.02 eV in the barrier (at most 8%) and up to 0.13 eV in the binding energy (29% of that one)."]}, {"quantity": "the atom's binding energy in the deepest minimum that was found at the opening with the sheet's atoms in their places, from the free atom (positive where it binds), in eV", "methods_and_checks": ["Plane-wave PAW DFT in our DFT code, on a neutral, free-standing sheet. r²SCAN+rVV10 (in TaS₂ and NbS₂, rev-vdW-DF2) relaxed the minima and paths, which the learned potential PET-MAD-S 1.6 proposed, and the other functionals are single points at its structures. The barriers are unchecked, as we found no measured one for a metal's passage through a known opening. Against related measurements, mostly on supported sheets or bulk crystals, r²SCAN+rVV10 missed two of our marks. Taking a top under the free atom's energy plus 0.3 eV as passable, it gave 4 of 5 reported outcomes (3 of them inferred with DFT's help), but not the only one that was blocked, Au at bilayer silica. For K on graphene it gave a binding 46% (0.46 eV) stronger, and a height just over 7% lower, than those on graphite, against marks of 25% and 7%. It met our marks on 6 bond lengths in graphene's holes (1.2% off on average; 4 are EXAFS fits of N-doped carbon powders) and on adatoms' sites and magnetism (5 of 6 right, but not Co's site). The search can miss a lower path or minimum. A second one, with other random starts and twice the effort, moved 5 of 58 random cases' barriers by over 0.1 eV: one down by 0.4 eV (53%), and four up by 8 to 14%. Another learned potential led DFT to a barrier over 0.1 eV lower in 2 of 27 (by 4 to 5%), and to such a deeper minimum in 1 of 28 (by 7% of its binding). Cells about twice as large moved 10 barriers by 0.05 eV on average (1.5% of their mean, but 45% of the smallest), and their binding energies by up to 7%, though the cases that depend most on the k-mesh weren't among them. In 4 cases VASP, on the same structures, differed by up to 0.02 eV in the barrier (at most 8%) and up to 0.13 eV in the binding energy (29% of that one)."], "members": [{"member": "Nb in place of one Mo", "r²SCAN+rVV10": 3.04, "HSE06+rVV10": 2.62, "rev-vdW-DF2": 2.73, "RPBE": 1.92}, {"member": "O in place of both S atoms of one column", "note": "In r²SCAN+rVV10 a minimum away from the opening lies 0.28 eV deeper.", "r²SCAN+rVV10": 2.38, "HSE06+rVV10": 1.9, "rev-vdW-DF2": 2.08, "RPBE": 1.3}, {"member": "O in place of one S of the upper face", "note": "The top is a crossing of two electronic states, and not a smooth saddle. Other functionals would put that crossing elsewhere, so their single points there are probably too low.", "r²SCAN+rVV10": 2.66, "HSE06+rVV10": 2.15, "rev-vdW-DF2": 2.35, "RPBE": 1.55}, {"member": "Re in place of one Mo", "r²SCAN+rVV10": 2.67, "HSE06+rVV10": 2.17, "rev-vdW-DF2": 2.36, "RPBE": 1.54}, {"member": "a 21.8° tilt boundary of pentagons and heptagons, with Mo–Mo bonds", "r²SCAN+rVV10": 4.0, "HSE06+rVV10": 3.57, "rev-vdW-DF2": 3.65, "RPBE": 2.56}, {"member": "a 21.8° tilt boundary of pentagons and heptagons, with S–S bonds", "r²SCAN+rVV10": 4.26, "HSE06+rVV10": 4.05, "rev-vdW-DF2": 3.89, "RPBE": 2.54}, {"member": "no defect", "note": "The top is a crossing of two electronic states, and not a smooth saddle. Other functionals would put that crossing elsewhere, so their single points there are probably too low.", "r²SCAN+rVV10": 2.65, "HSE06+rVV10": 2.15, "rev-vdW-DF2": 2.34, "RPBE": 1.52}, {"member": "one Mo vacancy", "r²SCAN+rVV10": 6.82, "HSE06+rVV10": 6.71, "rev-vdW-DF2": 6.16, "RPBE": 4.99}, {"member": "one S vacancy in the upper face", "r²SCAN+rVV10": 4.55, "HSE06+rVV10": 4.15, "rev-vdW-DF2": 4.18, "RPBE": 3.2}, {"member": "two S vacancies, one in each face and as close as they can be", "r²SCAN+rVV10": 4.32, "HSE06+rVV10": 3.93, "rev-vdW-DF2": 3.98, "RPBE": 3.05}, {"member": "two neighbouring S vacancies in the upper face", "r²SCAN+rVV10": 4.5, "HSE06+rVV10": 4.08, "rev-vdW-DF2": 4.15, "RPBE": 3.2}, {"member": "a vacancy of one Mo and three of its S neighbours (cut from the upper face)", "r²SCAN+rVV10": 5.06, "HSE06+rVV10": 4.61, "rev-vdW-DF2": 4.63, "RPBE": 3.74}, {"member": "two neighbouring empty S columns", "r²SCAN+rVV10": 4.39, "HSE06+rVV10": 4.0, "rev-vdW-DF2": 4.05, "RPBE": 3.13}, {"member": "three empty S columns about one ring", "r²SCAN+rVV10": 4.74, "HSE06+rVV10": 4.03, "rev-vdW-DF2": 4.64, "RPBE": 3.65}, {"member": "a vacancy of one Mo and all its six S neighbours", "r²SCAN+rVV10": 5.75, "HSE06+rVV10": 4.96, "rev-vdW-DF2": 5.65, "RPBE": 4.73}], "agreement": {"margin": 0.1, "all methods": {"on_each_member's_sign": {"agree": 15, "disagree": 0}, "on_each_pair's_order": {"agree": 87, "disagree": 2, "too_close_to_tell": 16}}, "HSE06+rVV10 against r²SCAN+rVV10": {"on_each_member's_sign": {"agree": 15, "disagree": 0}, "on_each_pair's_order": {"agree": 90, "disagree": 1, "too_close_to_tell": 14}, "mean_difference": -0.447, "mean_absolute_difference_as_percent_of_the_mean_size": 10.9, "mean_absolute_difference_in_changes_between_members_as_percent_of_their_mean_size": 12.2}, "rev-vdW-DF2 against r²SCAN+rVV10": {"on_each_member's_sign": {"agree": 15, "disagree": 0}, "on_each_pair's_order": {"agree": 97, "disagree": 0, "too_close_to_tell": 8}, "mean_difference": -0.33, "mean_absolute_difference_as_percent_of_the_mean_size": 8.0, "mean_absolute_difference_in_changes_between_members_as_percent_of_their_mean_size": 8.9}, "RPBE against r²SCAN+rVV10": {"on_each_member's_sign": {"agree": 15, "disagree": 0}, "on_each_pair's_order": {"agree": 95, "disagree": 0, "too_close_to_tell": 10}, "mean_difference": -1.28, "mean_absolute_difference_as_percent_of_the_mean_size": 31.0, "mean_absolute_difference_in_changes_between_members_as_percent_of_their_mean_size": 17.6}}}]}